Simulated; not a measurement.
{"formula": "Ag3PaCl8", "space_group": "C222", "property": "effective masses", "method": {"name": "r²SCAN+rVV10 without spin–orbit coupling or phonons, as the bare bands' conductivity masses, averaged over each edge's carriers at 300 K", "program": "The DFT code and BoltzTraP2 26.3.1"}, "notes": ["A carrier's mass is the harmonic mean over directions.", "The distance to the next band is the least at one k-point, among the states within 0.1 eV of the edge.", "A density-of-states mass gives the effective density of states at 300 K, and can lie under the conductivity mass where a band isn't parabolic.", "Values are capped at 50 mₑ. A heavier mass is only rough, and the interpolation's noise can make it far too light.", "In reality an actinide's 5f bands are much changed by spin–orbit coupling and by correlation, which are left out, so the figures for any edge that is made of them are only a rough guide.", "Coordinates of k are in the reciprocal axes of the conventional cell.", "The remaining notes are on the crystal's structure and ground state.", "Few compounds of Pa have been made, so a missing competing phase is likelier than usual.", "Where empty 5f levels set the gap, that in r²SCAN+rVV10 can be far narrower than a hybrid functional's, and we haven't tested it against measurement.", "With spin–orbit coupling a gap in r²SCAN+rVV10 is usually too narrow, so it needn't be nearer the real one than the gap without."], "caution": "Some of these results are doubtful; see the notes after them.", "structure": {"cell": {"a": 9.519, "b": 8.45, "c": 7.925}, "sites": [["Ag", "2a", 0, 0, 0], ["Ag", "4k", 0.25, 0.25, 0.9576], ["Pa", "2d", 0, 0, 0.5], ["Cl", "4g", 0, 0.3026, 0], ["Cl", "4h", 0, 0.2948, 0.5], ["Cl", "8l", 0.2002, -0.0033, 0.7235]], "relaxed_in": "r²SCAN+rVV10", "starting_structure": "a calculated one from the Alexandria database"}, "values": {"electron_mass_mₑ": "over 50", "electron_masses_by_direction_mₑ": {"along c": "over 50", "along a": "over 50", "along b": "over 50"}, "electron_density_of_states_mass_mₑ": 28, "effective_density_of_conduction_states_at_300_K_per_cm3": 3.7e+21, "conduction_bottom_at": "zone-boundary point k = (1, 0, 0)", "distance_to_the_next_conduction_band_eV": 0.2, "hole_mass_mₑ": 1.7, "hole_masses_by_direction_mₑ": {"along b": 1.1, "along a": 2.2, "along c": 2.3}, "hole_density_of_states_mass_mₑ": 4.3, "effective_density_of_valence_states_at_300_K_per_cm3": 2.2e+20, "valence_top_at": "Γ", "distance_to_the_next_valence_band_eV": 0.02}, "ground_state": {"method": "r²SCAN+rVV10", "program": "dft", "energy_above_hull_meV_per_atom": 54, "magnetic_order": "none"}, "notes_on_the_results": {"notes": ["Electrons, whose edge lies at the zone-boundary point k = (1, 0, 0): 290 mₑ along c, 430 along a and 580 along b, with a harmonic mean of 400. Their density-of-states mass, with all bands and valleys, is 28.1 mₑ. At the edge's own wavevector, the next band lies 0.30 eV higher. Among the states within 0.1 eV of the edge, that vertical distance falls to about 0.20 eV.", "With spin–orbit coupling the conduction bottom is at Γ, so the electrons' masses may differ from these.", "With spin–orbit coupling the valence top is at a point near k = (0, 0.46, 0.5), so the holes' masses may differ from these.", "The gap of these bands, 1.31 eV, is well under HSE06's with spin–orbit coupling, 2.43, so their edges may be other states than the real ones, or have other shapes.", "The remaining notes are on the crystal's structure and ground state.", "The crystal's relaxation moved far from the starting structure."], "on_the_method": {"known_error": "We have no test on bands as narrow as its electrons', whose masses depend strongly on the functional, and whose real carriers often hop as small polarons."}}, "run_times": {"this_property": ["r²SCAN+rVV10 single point with band energies, 5 runs (12 atoms, 32 k-points): from 11 s (bands at 42 k-points) to 44 s (bands at 320 k-points) on 16 vCPUs (Intel Xeon), summing to 2.5 min.", "BoltzTraP2, band interpolation and Boltzmann transport (12 atoms, 6 bands, 519 irreducible k-points): 4 s on 4 vCPUs (AMD EPYC).", "Together these used 39 vCPU-minutes."]}}